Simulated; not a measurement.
{"formula": "Mg2VPd9", "space_group": "P4/mmm", "property": "orbital make-up of the electronic states", "method": {"name": "r²SCAN, with Löwdin's projections of the states", "program": "our DFT code", "known_error": "In our tests on 61 crystals, our DFT code and VASP agreed within 0.05 eV on a centre and 1 point on a share nine times in ten, but another choice of orbitals often changes a share by 10 to 60% of itself, and typically moves a centre by 0.1 eV, or by 0.3 for an early metal's d and 0.7 for a metal's p."}, "notes": ["Our DFT code projects the states on free atoms' orbitals, made orthogonal by Löwdin's method, and our own script averages over energy, so counts and shares are approximate.", "A shell's centre is the mean energy of the middle 80% of its filled states, over all its element's atoms, and its marks are the means around their 10% and 90% points. Its count includes its share of the bonds, so a formally empty shell has one too.", "Energies are from the Fermi level, and states are counted down to −12 eV, or −17 for V 3d. A shell may have gaps between its marks, so its centre is a mean and needn't be a level. Weight in a distant band can pull a mark far out, and the centre too.", "Densities of states are of both spins, and are converged to about 5%, except beside narrow peaks and in dips. Those at the Fermi level are averaged over about 0.1 eV, so beside a steep edge they take in its tail.", "The rest of the states lies in shells that aren't named, such as most elements' outer s, or in no orbital, as between the atoms. Most metals' empty p shells aren't projected on, so their neighbours' counts and shares take in part of that weight.", "The remaining notes are on the crystal's structure and ground state.", "r²SCAN can give a metal moments that are too large, or that the real one lacks, and can choose the wrong order."], "structure": {"cell": {"a": 3.896, "c": 11.814}, "sites": [["Mg", "2g", 0, 0, 0.3334], ["V", "1a", 0, 0, 0], ["Pd", "1c", 0.5, 0.5, 0], ["Pd", "2e", 0, 0.5, 0.5], ["Pd", "2h", 0.5, 0.5, 0.3292], ["Pd", "4i", 0, 0.5, 0.1595]], "relaxed_in": "r²SCAN", "starting_structure": "a calculated one from the Alexandria database"}, "values": {"filled_shells": {"V 3d": {"electrons_per_atom": 3.7, "centre_eV": -2.07, "lower_mark_eV": -4.7, "upper_mark_eV": -0.3}, "Pd 4d": {"electrons_per_atom": 9.4, "centre_eV": -2.72, "lower_mark_eV": -4.6, "upper_mark_eV": -0.8}}, "states_at_the_fermi_level_per_eV_per_atom": 0.84, "mean_states_per_eV_per_atom_in_ranges_from_the_fermi_level": {"−1.5 to 0 eV": 1.25, "−0.3 to 0 eV": 1.21, "0 to 0.3 eV": 0.61, "0 to 1.5 eV": 0.45}, "shares_at_the_fermi_level_percent": {"Pd 4d": 74, "V 3d": 12, "the rest": 13}, "states_at_the_fermi_level_per_eV_per_atom_of_its_element": {"V 3d": 1.25, "Pd 4d": 0.83}}, "ground_state": {"method": "r²SCAN", "program": "our DFT code", "energy_above_hull_meV_per_atom": 8, "magnetic_order": "antiferromagnetic"}, "notes_on_the_results": {"notes": ["Within 1.5 eV of the Fermi level the density of states, per eV and atom and averaged over about 0.1 eV, is highest (2.34) at the lower end of that range. Within 1.5 eV of the Fermi level it is lowest (0.26) at +1.30 eV."]}, "run_times": {"this_property": ["Our DFT code, r²SCAN single point with density of states (24 atoms, 7×7×7 k-mesh, 12×12×12 k-mesh for the density of states, spin-polarised): 8.1 min on 16 vCPUs (AMD EPYC)."]}}